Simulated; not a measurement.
{"material": "amorphous La₅₁Ti₃₂Al₁₇ oxide", "family": "optical oxide films and glasses", "design": {"base": "La", "second": "Al", "second_percent": 17, "third": "Ti", "third_percent": 32, "fourth": null, "fourth_percent": 0}, "nominal_atomic_percent": {"Al": 6.39, "La": 19.17, "O": 62.41, "Ti": 12.03}, "method": "One cell of this glass, which learned potentials quenched from the melt and DFT then relaxed. One cell's values scatter about the glass's. Springs kept the hot anions from pairing. So fast a quench leaves more disorder than a real glass has, and the composition may really crystallise or unmix. VASP then calculated the cells in r²SCAN+rVV10 at one k-point, without spin. A cell counts as relaxed if no force is over 0.15 eV/Å. A learned potential proposes how the ions follow a strain or a field, and directions in which it slides are pinned. That can leave one cell's modulus a fifth too high. The moduli are Voigt's averages, an upper bound. Neighbours are counted within 1.32 times the cation's usual distance to its three nearest anions, and their means are over the cations. The mean bond length averages each kind of bond's median. The formation energy is from the elements' crystals and molecules, whose runs had their own cutoff and k-meshes, with no correction. The electrons' responses are plain r²SCAN's. The spectrum is of independent electrons on a finer mesh, with the empty bands raised by HSE06's shift. Tauc's line is fitted where α is 30,000 to 200,000 per cm, and no gap is given where it ends well below the cells' lowest transitions. The index is at 633 nm, from ε∞ in a finite field, with that spectrum's dispersion.", "check_against_measurements": {"summary": "Against measurements on dense films and bulk glasses of oxides and oxynitrides, this method's mean error, and its root-mean-square error in a change, were: density 1% low and 5% (45 cases); Young's modulus 18% low and 21% (29 cases); index 1% high and 3% (34 cases); dielectric constant κ 3% low and 37% (76 cases); Tauc gap 13% low and 23% (31 cases, and 1 with no value). Over amorphous materials of all sorts, they were 1% high and 2% for 50 bond lengths, and 1% high and 13% for 53 coordination numbers. No formation energy or thermal conductivity was compared.", "properties": {"density": {"bar": "met", "least_change_taken_as_resolved": "12%"}, "Young's modulus": {"bar": "missed, with an error in a change of 21% (23% among films), against a bar of 11% and 64% for predicting no change", "least_change_taken_as_resolved": "26%"}, "refractive index": {"bar": "missed, with an error in a change of 4.1% among films, against a bar of 3.5% and 19% for predicting no change", "least_change_taken_as_resolved": "7%"}, "dielectric constant κ": {"bar": "missed, with an error in a change of 37% (45% among films), against a bar of 15% and 90% for predicting no change", "least_change_taken_as_resolved": "57%"}, "Tauc gap": {"bar": "missed, with an error in a change of 23%, against a bar of 9% and 39% for predicting no change", "least_change_taken_as_resolved": "26%"}, "mean bond length": {"bar": "missed, with an error in a change of 2.7% among films, against a bar of 2% and 22% for predicting no change", "least_change_taken_as_resolved": "4%"}, "mean coordination number": {"bar": "missed, with an error in a change of 13% (15% among films), against a bar of 10% and 69% for predicting no change", "least_change_taken_as_resolved": "17%"}}}, "known_limit": "In the comparison with measurements, five of nine films with much La or Zr had a calculated κ of 1.6 to 1.8 times the measured one, though two of LaLuO₃ had a third too little. So a rise in κ that comes from adding either may not be real.", "atoms_in_the_cell": {"Al": 7, "La": 19, "O": 63, "Ti": 12}, "density_g_per_cm3": 5.111, "youngs_modulus_gpa": 95.007, "mean_coordination": 6.158, "mean_bond_length_angstrom": 2.262, "formation_energy_ev_per_atom": -3.569, "bulk_modulus_gpa": 95.056, "shear_modulus_gpa": 35.625, "failures": [], "structure_from_the_learned_potential": {"cubic_cell_side_angstrom": 11.289, "positions_angstrom": {"Al": [[9.315, 5.129, 1.394], [9.982, 10.656, 0.051], [5.267, 3.789, 6.234], [6.271, 0.413, 0.05], [8.277, 8.695, 5.073], [9.896, 2.782, 2.998], [7.318, 2.775, 1.633]], "La": [[10.158, 0.124, 5.279], [2.356, 2.512, 4.316], [7.048, 5.193, 10.065], [3.893, 10.947, 1.818], [6.33, 1.085, 4.211], [5.177, 2.2, 8.938], [3.117, 5.214, 9.183], [7.573, 9.514, 1.928], [6.317, 5.503, 3.328], [2.578, 6.11, 5.208], [0.051, 8.46, 3.241], [10.908, 8.144, 7.076], [7.723, 9.595, 8.659], [1.175, 5.488, 1.681], [1.856, 9.26, 10.448], [8.455, 3.151, 6.598], [2.559, 10.26, 5.548], [0.599, 2.525, 10.96], [4.056, 3.371, 1.112]], "O": [[6.872, 7.493, 5.441], [9.787, 6.312, 2.601], [1.259, 6.256, 7.517], [1.175, 8.299, 5.316], [4.549, 6.853, 4.296], [2.499, 9.305, 7.976], [7.139, 2.087, 0.029], [0.644, 7.36, 10.925], [5.902, 3.107, 2.67], [8.365, 1.394, 5.326], [3.951, 4.102, 5.192], [3.979, 9.273, 3.57], [5.427, 9.158, 8.933], [7.168, 6.692, 8.136], [4.638, 9.254, 6.203], [2.162, 4.325, 11.209], [4.984, 4.212, 10.414], [6.53, 7.326, 10.944], [8.278, 10.941, 11.071], [6.07, 7.908, 2.657], [9.985, 5.127, 6.515], [3.904, 0.751, 3.925], [0.554, 3.869, 8.888], [4.573, 1.184, 11.266], [9.291, 9.565, 3.76], [9.229, 4.035, 4.125], [10.486, 3.791, 1.574], [10.671, 0.565, 1.134], [9.818, 8.962, 0.78], [9.628, 7.389, 5.061], [6.676, 4.794, 5.646], [6.297, 0.229, 1.951], [0.037, 10.473, 7.162], [4.288, 6.799, 7.09], [5.384, 4.631, 7.803], [5.775, 9.936, 0.132], [7.714, 3.003, 8.884], [11.209, 1.793, 3.6], [9.428, 5.912, 11.112], [2.504, 4.165, 2.766], [1.228, 1.087, 9.125], [7.683, 4.525, 1.338], [3.646, 7.564, 9.671], [1.472, 10.149, 1.368], [8.894, 0.335, 8.274], [3.08, 2.975, 8.395], [2.066, 1.511, 1.723], [3.75, 8.521, 0.797], [0.809, 10.66, 3.885], [2.235, 7.22, 2.815], [4.519, 5.841, 1.755], [6.832, 9.834, 4.401], [11.008, 10.288, 9.96], [5.901, 2.206, 6.47], [2.269, 1.151, 6.37], [6.567, 0.427, 9.449], [10.019, 1.627, 10.061], [10.869, 1.824, 7.191], [8.453, 1.924, 2.595], [8.805, 9.409, 6.58], [1.367, 3.749, 6.29], [9.579, 8.005, 9.184], [0.465, 5.592, 4.223]], "Ti": [[5.406, 8.633, 4.577], [0.3, 4.734, 7.348], [8.239, 1.443, 9.744], [6.139, 6.276, 6.82], [10.813, 0.386, 8.478], [0.757, 0.369, 2.269], [4.072, 8.468, 7.917], [1.582, 2.213, 7.627], [10.14, 7.585, 10.808], [10.041, 5.647, 4.531], [5.147, 8.379, 10.709], [4.027, 7.469, 2.364]]}}, "structure_relaxed_by_dft": {"cubic_cell_side_angstrom": 11.274, "positions_angstrom": {"Al": [[9.281, 5.18, 1.579], [9.969, 10.83, 0.045], [5.317, 3.757, 6.2], [6.33, 0.39, 0.048], [8.204, 8.696, 5.119], [10.012, 2.791, 3.107], [7.401, 2.919, 1.461]], "La": [[10.252, 0.061, 5.269], [2.386, 2.485, 4.279], [6.965, 5.254, 9.874], [3.935, 10.967, 1.773], [6.422, 1.148, 4.099], [5.181, 2.183, 8.943], [3.123, 5.186, 9.069], [7.599, 9.485, 1.904], [6.28, 5.604, 3.247], [2.457, 5.992, 4.996], [11.198, 8.353, 3.314], [10.777, 7.947, 7.153], [7.694, 9.457, 8.75], [1.218, 5.606, 1.468], [1.968, 9.481, 10.267], [8.462, 2.997, 6.583], [2.49, 10.085, 5.566], [0.622, 2.453, 10.962], [4.022, 3.403, 1.126]], "O": [[6.814, 7.449, 5.29], [8.69, 5.856, 3.102], [1.283, 6.12, 7.494], [1.103, 8.196, 5.377], [4.448, 6.863, 4.212], [2.55, 9.226, 7.916], [7.203, 2.012, 11.27], [0.869, 7.544, 10.711], [5.977, 3.297, 2.463], [8.41, 1.228, 5.292], [3.919, 4.063, 5.267], [3.903, 9.336, 3.572], [5.349, 9.217, 8.943], [7.009, 6.862, 8.02], [4.637, 9.169, 6.179], [2.163, 4.259, 11.115], [4.993, 4.179, 10.358], [6.608, 7.386, 10.869], [8.22, 10.85, 11.082], [5.946, 7.981, 2.57], [9.925, 5.261, 6.684], [4.046, 0.927, 3.772], [0.493, 3.717, 8.879], [4.626, 1.219, 11.234], [9.234, 9.578, 3.844], [9.627, 3.744, 4.56], [10.528, 3.903, 1.744], [10.656, 0.67, 1.23], [9.947, 9.192, 0.977], [9.569, 7.415, 5.12], [6.684, 4.766, 5.541], [6.391, 0.228, 1.931], [0.007, 10.298, 7.216], [4.237, 6.695, 6.995], [5.484, 4.605, 7.777], [5.745, 9.942, 0.129], [7.852, 3.001, 8.911], [0.009, 1.698, 3.638], [10.128, 6.457, 0.772], [2.404, 4.346, 2.917], [1.233, 0.939, 9.126], [7.846, 4.55, 0.824], [3.775, 7.429, 9.606], [1.613, 10.399, 1.117], [8.868, 0.273, 8.256], [3.065, 2.885, 8.291], [2.075, 1.659, 1.731], [3.699, 8.571, 0.729], [0.868, 10.517, 3.768], [2.142, 7.317, 2.75], [4.36, 5.914, 1.611], [6.781, 9.841, 4.389], [10.887, 10.034, 9.989], [5.994, 2.191, 6.451], [2.12, 1.039, 6.288], [6.585, 0.421, 9.418], [10.042, 1.269, 10.193], [10.814, 1.702, 7.242], [8.459, 2.205, 2.613], [8.696, 9.282, 6.697], [1.231, 3.647, 6.233], [9.464, 7.741, 9.375], [0.124, 5.872, 3.893]], "Ti": [[5.354, 8.66, 4.497], [0.255, 4.65, 7.364], [8.236, 1.382, 9.7], [6.081, 6.278, 6.68], [10.766, 0.255, 8.469], [0.819, 0.381, 2.247], [4.112, 8.366, 7.874], [1.54, 2.108, 7.596], [10.385, 7.916, 10.9], [9.82, 5.597, 4.641], [5.142, 8.362, 10.695], [3.934, 7.521, 2.293]]}}, "run_times": ["melt and quench on the learned potential PET-MAD-S 1.6 (with VASP's single points, to correct its pressure), 6 runs (101 to 104 atoms): 5,690 to 7,862 s each on 4 vCPUs (AMD EPYC, Intel Xeon).", "r²SCAN+rVV10 relaxation in VASP, 6 runs (101 to 104 atoms): 678 to 3,840 s each on 16 vCPUs (AMD EPYC, Intel Xeon).", "r²SCAN response to a field in VASP, 4 runs (101 to 104 atoms): 2,315 to 5,054 s each on 16 vCPUs (AMD EPYC, Intel Xeon).", "r²SCAN+rVV10 force constants in VASP, 4 runs (101 to 104 atoms): 953 to 1,773 s each on 16 vCPUs (AMD EPYC, Intel Xeon).", "r²SCAN+rVV10 elastic constants in VASP, 6 runs (101 to 104 atoms): 1,427 to 3,590 s each on 16 vCPUs (AMD EPYC, Intel Xeon).", "HSE06 levels in VASP, 4 runs (101 to 104 atoms): 304 to 617 s each on 16 vCPUs (AMD EPYC, Intel Xeon).", "r²SCAN optical spectrum in VASP, 4 runs (101 to 104 atoms): 1,102 to 1,531 s each on 16 vCPUs (AMD EPYC, Intel Xeon)."]}